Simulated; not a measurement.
{"formula": "CsTl2MnBr6", "space_group": "P2_1/c", "property": "electric field gradients and quadrupole couplings", "method": {"name": "r²SCAN+U+rVV10 (U = 1.7 eV on Mn)", "program": "dft", "known_error": "In our tests on 74 crystals, none a known magnet or with a U, 83 quadrupole couplings lay typically 10% from the measured ones, but small ones can be far off, and in four salts with nearly degenerate d orbitals Fe's Mössbauer splittings were mostly 1.6 to 3 times too large."}, "notes": ["The gradients are for atoms at rest. Vzz is the tensor's principal value of largest size. A coupling is the size of eQVzz/h, for the isotope's tabulated quadrupole moment Q (Stone, IAEA, INDC(NDS)-0833, 2021). A site's number counts its element's sites in the structure's order.", "Spin–orbit coupling is left out, which can move the gradients at and beside Tl. In our tests it moved some heavy elements' by next to nothing, and Bi's in Bi₂Se₃ by over half.", "We haven't compared a gradient at Tl with measurement, so the known error doesn't cover it.", "The gradients are those of the magnetic state, whose order, uneven filling of the orbitals or slight distortion can give a site a gradient or an asymmetry that the structure's symmetry forbids. Where it makes a site's atoms differ, the largest is given. An NQR line leaves out the hyperfine field of that order, which would split it.", "The remaining notes are on the crystal's structure and ground state.", "In our tests on five chlorides and bromides, the gap in r²SCAN with a U was up to 1.5 eV too narrow.", "r²SCAN+U+rVV10 can choose the wrong magnetic order, or give one to a crystal that really has none."], "caution": "Some of these results are doubtful; see the notes after them.", "values": {"sites": {"Cs": {"Vzz_1e21_V_per_m2": 10.8, "asymmetry": 0.61, "isotope": "133Cs", "quadrupole_coupling_size_MHz": 0.898, "highest_NQR_line_MHz": 0.185}, "Tl": {"Vzz_1e21_V_per_m2": -3.72, "asymmetry": 0.61}, "Mn": {"Vzz_1e21_V_per_m2": -1.53, "asymmetry": 0.37, "isotope": "55Mn", "quadrupole_coupling_size_MHz": 12.2, "highest_NQR_line_MHz": 3.57}, "Br1": {"Vzz_1e21_V_per_m2": -5.75, "asymmetry": 0.86, "Vzz_axis": "at 80° to its shortest bond (to Mn)", "isotope": "79Br", "quadrupole_coupling_size_MHz": 42.9, "highest_NQR_line_MHz": 24.0}, "Br2": {"Vzz_1e21_V_per_m2": 31.1, "asymmetry": 0.23, "Vzz_axis": "towards a neighbouring Mn", "isotope": "79Br", "quadrupole_coupling_size_MHz": 232, "highest_NQR_line_MHz": 117}, "Br3": {"Vzz_1e21_V_per_m2": 28.6, "asymmetry": 0.41, "Vzz_axis": "towards a neighbouring Mn", "isotope": "79Br", "quadrupole_coupling_size_MHz": 213, "highest_NQR_line_MHz": 110}}}, "structure": {"cell": {"a": 7.558, "b": 9.168, "c": 11.744, "beta": 122.26}, "sites": [["Cs", "2a", 0, 0, 0], ["Tl", "4e", 0.2093, 0.0473, 0.739], ["Mn", "2d", 0.5, 0, 0.5], ["Br", "4e", 0.1684, 0.1543, 0.476], ["Br", "4e", 0.2462, 0.6927, 0.8492], ["Br", "4e", 0.4614, 0.1338, 0.3025]], "relaxed_in": "r²SCAN+U+rVV10 (U = 1.7 eV on Mn)", "starting_structure": "a calculated one from the Alexandria database"}, "ground_state": {"method": "r²SCAN+U+rVV10", "program": "dft", "energy_above_hull_meV_per_atom": 104, "magnetic_order": "ferromagnetic"}, "notes_on_the_results": {"notes": ["By Löwdin's projections, Br1's p orbital along the axis of Vzz holds 1.83 electrons, and the two across it 1.80 each on average; Br2's p orbital along the axis of Vzz holds 1.64 electrons, and the two across it 1.88 each on average; Br3's p orbital along the axis of Vzz holds 1.65 electrons, and the two across it 1.86 each on average. These counts move charge from anions to cations, so they compare only between sites with like neighbours, and to about 0.03 electron. In our tests such counts followed large changes of a gradient, but not always those of about 10%.", "Where the asymmetry is near 1, Vzz's sign and axis say little.", "The remaining notes are on the crystal's structure and ground state.", "The crystal's relaxation moved far from the starting structure.", "The electrons with a U may settle in several states, and this is the lowest that a search found in this cell."]}, "run_times": {"this_property": ["r²SCAN+U+rVV10 single point with electric field gradients (20 atoms, 72 k-points, spin-polarised): 68 s on 16 vCPUs (Intel Xeon).", "r²SCAN+U+rVV10 single point (20 atoms, 72 k-points, spin-polarised): 1.7 min on 16 vCPUs (Intel Xeon).", "Together these used 45 vCPU-minutes."]}}